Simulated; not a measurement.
{"formula": "K2Th2S5", "space_group": "Cmce", "property": "orbital make-up of the electronic states", "method": {"name": "r²SCAN+rVV10, with Löwdin's projections of the states", "program": "our DFT code", "known_error": "In our tests on 61 crystals, our DFT code and VASP agreed within 0.05 eV on a centre and 1 point on a share nine times in ten, but another choice of orbitals often changes a share by 10 to 60% of itself, and typically moves a centre by 0.1 eV, or by 0.3 for an early metal's d and 0.7 for a metal's p."}, "notes": ["Our DFT code projects the states on free atoms' orbitals, made orthogonal by Löwdin's method, and our own script averages over energy, so counts and shares are approximate.", "A shell's centre is the mean energy of the middle 80% of its filled states, over all its element's atoms, and its marks are the means around their 10% and 90% points. Its count includes its share of the bonds, so a formally empty shell has one too.", "Energies are from the valence-band top, and states are counted down to −12 eV, or −17 for K 3p, Th 6d and S 3p. A shell may have gaps between its marks, so its centre is a mean and needn't be a level. Weight in a distant band can pull a mark far out, and the centre too.", "The shares of the highest filled and the lowest empty state are means over any states that are degenerate with them. Those within 0.3 eV can differ, since a flatter band nearby can outweigh that state.", "In reality the 5f states of Th are much changed by spin–orbit coupling and by correlation, which are left out, so their figures are only a rough guide.", "The rest of the states lies in shells that aren't named, such as most elements' outer s, or in no orbital, as between the atoms. Most metals' empty p shells aren't projected on, so their neighbours' counts and shares take in part of that weight.", "The d shell of Th is wide enough to take in part of the neighbours' states, so its weight in the filled states can be too high.", "The f shell of Th is empty in the free atom, so its count is mixed in from other states, and its weight in the filled states depends much on the projection.", "r²SCAN puts the empty f levels of Th too low, so their share of the lowest empty states can be too high.", "These states are calculated without spin–orbit coupling, which would split Th 5f and Th 6d.", "The remaining notes are on the crystal's structure and ground state.", "The gap in r²SCAN+rVV10 is typically 20 to 30% too narrow, by our tests.", "With spin–orbit coupling a gap in r²SCAN+rVV10 is usually too narrow, so it needn't be nearer the real one than the gap without."], "values": {"filled_shells": {"K 3p": {"electrons_per_atom": 6.0, "centre_eV": -13.04, "lower_mark_eV": -13.2, "upper_mark_eV": -12.8}, "Th 6d": {"electrons_per_atom": 2.2, "centre_eV": null, "lower_mark_eV": null, "upper_mark_eV": -1.2}, "Th 5f": {"electrons_per_atom": 0.7, "centre_eV": -1.54, "lower_mark_eV": -5.2, "upper_mark_eV": -0.4}, "S 3p": {"electrons_per_atom": 4.7, "centre_eV": -1.83, "lower_mark_eV": -3.3, "upper_mark_eV": -0.5}}, "shares_within_0.3_eV_of_the_valence_band_top_percent": {"S 3p": 90, "Th 5f": 5, "Th 6d": 2, "the rest": 3}, "shares_within_0.3_eV_of_the_conduction_band_bottom_percent": {"Th 6d": 70, "Th 5f": 18, "S 3p": 5, "the rest": 7}, "shares_of_the_highest_filled_state_percent": {"S 3p": 90, "Th 5f": 7, "the rest": 3}, "shares_of_the_lowest_empty_state_percent": {"Th 6d": 74, "Th 5f": 15, "S 3p": 3, "the rest": 8}}, "structure": {"cell": {"a": 15.236, "b": 7.846, "c": 7.852}, "sites": [["K", "8d", 0.2062, 0, 0], ["Th", "8f", 0, 0.1643, 0.3357], ["S", "4a", 0, 0, 0], ["S", "16g", 0.1155, 0.1452, 0.6449]], "relaxed_in": "r²SCAN+rVV10", "starting_structure": "a calculated one from the Alexandria database"}, "ground_state": {"method": "r²SCAN+rVV10", "program": "our DFT code", "energy_above_hull_meV_per_atom": 22, "magnetic_order": "none"}, "notes_on_the_results": {"notes": ["Part of Th 6d lies far down, among the s bands, which pull its lower mark down to −11.5 eV, and can pull its centre too, which comes out at −3.76 eV, so neither is given as a value.", "The highest energy at which K 3p holds most of the states is −12.90 eV, and the next band begins 0.35 eV above that."]}, "run_times": {"this_property": ["Our DFT code, r²SCAN+rVV10 single point with density of states (18 atoms, 4×4×4 k-mesh, 448-point k-mesh for the density of states): 33 s on 16 vCPUs (AMD EPYC)."]}}